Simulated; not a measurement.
{"step": "Ru(cymene)(tmm)* + O* → Ru(cyclo[C(C(CH3)2)CHCHC(CH3)CHCH])(tmm)* + OH*", "covered_by": "O*, 12 in the cell, or 7.5 a nm²", "abbreviations": {"tmm": "trimethylenemethane, C4H6", "cymene": "p-cymene, C10H14"}, "face": "Ru(0001)", "about": "Part of a network of reactions for the thermal atomic layer deposition of Ru on itself. The slab was cut from the crystal at rev-vdW-DF2's lattice (a = 2.711, c = 4.276 Å), and is 6.4 Å thick, with its lowest 50% of atoms held. In rev-vdW-DF2's tests of this slab with Cl, CO and an adatom, a finer k-mesh than the energies' moved an energy of adsorption by up to 0.01 eV (0.5%), a wider cell (where the site was the same) by 0.01 eV (0.6%), and more held layers by 0.07 eV (3.3%), where the percentages are of those energies' mean size.", "method": "Plane-wave PAW DFT in our DFT code. rev-vdW-DF2 made the structures and vibrations, from starts that learned potentials proposed, and r²SCAN+rVV10, optB88-vdW and RPBE are single points on those structures. optB88-vdW is close kin to rev-vdW-DF2, so their agreement shows little. RPBE has no dispersion, so it binds large fragments too weakly, to the slab and to each other. A star marks what is adsorbed. Energies are electronic, with no zero-point energy unless they say so. PET-MAD ran with D3 dispersion. The slab is Ru100, with its lowest 50 atoms held, in a cell of 1.59 nm² by 27.5 Å, with a dipole correction. Its k-mesh is 2×2 shifted for structures and 3×3 shifted for energies, which are extrapolated from a Gaussian smearing of 0.2 eV. Each energy had a search for lower electronic states. rev-vdW-DF2's also tested for a magnet, and the other methods have spin only where it found one. In a bond or a structure the slab's atoms are marked (s) and the layer's (l), and z is from the slab's highest atom under the layer alone. Atoms count as bonded within 1.22 times the sum of their covalent radii plus 0.1 Å, and hollows of different stacking aren't told apart. Wavenumbers are with the slab held still, so by the reduced mass the stretch of a bond to one of its atoms is too low, by up to about half where that atom is much the lighter. The layer is held still too, so the stretch of a heavy atom's bond to one of its light atoms can be several times too low. The layer's copies are spectators, and whatever the equation names is added to them. Every structure has that same count, which stay whole on the slab but are arranged anew, and its energy is taken against the layer alone, as its own search arranged it, which needn't be the lowest way. What is added can squeeze the spectators into the rest of a small cell, which can cost more than on a wide face at this coverage. Only a metal atom that is added, bare or in a complex, may bond to spectators, and not if one of its ligands is their like. Any other bond to one counts as another species, and so as another step. Whether such a layer would form, or last at a process's temperature, isn't tested here. Each reactant and product is at its lowest found, in a cell of its own with the whole layer. But Ru(cymene)(tmm)* was sought by landing the free molecule, so a lower form may lie behind a barrier. A path may pass through such a form, and the values still count from the given one.", "the_layer_alone_in_rev-vdW-DF2": {"copies_by_their_bonds": {"O to 3 Ru": 12}}, "search": "The learned potential PET-MAD began 18 scans and 40 guesses with the bonds half made, tried tops in 80 further arrangements of the spectators, and refined the lowest. DFT tried 3 of its lowest paths, and a lower one may exist. Moves between sites, of the spectators too, are taken to be faster than the step.", "known_errors": ["Against 15 barriers of small molecules on Ru, Rh, Ir and NiAl, derived from measurements (three are those of functionals that match molecular beams, one of them RPBE), the mean absolute error was 0.41 eV (46% of the mean size) in rev-vdW-DF2, 0.50 (55%) in r²SCAN+rVV10, 0.35 (39%) in optB88-vdW and 0.16 (18%) in RPBE. On average rev-vdW-DF2 put the 7 from the gas 0.56 eV (77%) too low, the 5 splittings on the surface 0.29 eV (31%) too low and the 3 recombinations 0.28 eV (22%) too high. In rev-vdW-DF2, 29 differences between them of over 0.2 eV (0.87 on average) were 58% off, and 86% had the right sign. So rev-vdW-DF2 missed our pass mark (0.2 eV and 25%, with differences under 50% off and 85% right in sign). RPBE met it. Trends between faces are barely tested. No measured case had a halogen, a precursor or a large ligand, or was on Mo or a silicide.", "In all 26 whole reactions that were checked against tabulated enthalpies (of metal halides, carbonyls and RuO₄), all four methods put the way from the gaseous precursor to the film too far uphill, by a mean 1.6 to 1.9 eV a molecule (47% to 57% of the mean size). Their spread doesn't show this error, and how it's shared among the steps is unknown.", "That check is of clean faces. Among spectators only two values were checked, water's binding among O on Ru and CO's barrier to burning among O on Rh (with 0.44 of a layer, against the measured 0.5), and the mean absolute error was 0.18 eV (20% of the mean size) in rev-vdW-DF2, 0.33 (37%) in r²SCAN+rVV10, 0.18 (21%) in optB88-vdW and 0.27 (30%) in RPBE. These are too few for a pass.", "A lower arrangement may exist. A fragment that is no step's reactant has seldom had such a start.", "Of 161 random states and tops on covered faces, a search twice as long from another seed found one lower by over 0.1 eV for 29 (18%), by 1.12 eV at most, and only a higher one for 25. It found one for 1 of the 2 that had none.", "In 14 random cases with no spin in the narrower cells, VASP's r²SCAN+rVV10 gave the saddles' heights over their two ends within 0.008 eV of this program's on average (1.0% of their mean size), and 0.04 eV at worst."], "outcome": "The top is a saddle that was converged on DFT's forces, with a negative curvature along its mode. DFT relaxations from its two sides gave the structures before and after it. Those could stop at 0.05 eV/Å, so either may be a shelf and no true minimum.", "top_above_the_reactants_eV": {"covered": {"rev-vdW-DF2": 1.28, "r²SCAN+rVV10": 1.48, "optB88-vdW": 1.19, "RPBE": 0.78, "range": "0.70 eV, 59% of their mean size (0.29 eV without RPBE)"}}, "rates": {"about": "By transition-state theory, at kT/h over the highest in free energy of the top and the two sides, with no tunnelling, diffusion or count of equivalent paths. Where two fragments meet, a constant is per site, and is to be multiplied by both coverages. The adsorbate's atoms vibrate harmonically on a rigid slab, with imaginary modes and those under 50 cm⁻¹ raised to that, which understates the entropy of what is loosely bound. They leave out the layer's own vibrations and the entropy of its arrangements. The products apart have no energy here, so no rise to them is counted.", "°C": [200, 300, 400], "forward": {"rev-vdW-DF2_zero_point_change_to_the_top_eV": -0.12, "rev-vdW-DF2_prefactor_over_the_top_at_300_°C_per_s": "2.4e+13", "log10_rate_constant_per_s": {"rev-vdW-DF2": [1.0, 3.2, 4.8], "r²SCAN+rVV10": [-1.1, 1.5, 3.3], "optB88-vdW": [2.0, 4.0, 5.5], "RPBE": [6.3, 7.6, 8.5], "range": [7.4, 6.1, 5.2], "range_without_RPBE": [3.1, 2.5, 2.2]}}}, "in_rev-vdW-DF2": {"apart": {"Ru(cymene)(tmm)*": "C to 1 Ru (×2)", "O*": "O to 3 Ru"}, "along_the_path": {"before": {"eV_against_the_top_on_the_structures_mesh": -0.74, "parting_C22–H23_Å": 1.12, "forming_H23–O36_Å": 3.4, "bonded": "O to 3 Ru"}, "top": {"eV_against_the_top_on_the_structures_mesh": 0.0, "parting_C22–H23_Å": 1.39, "forming_H23–O36_Å": 1.17, "bonded": "O to 3 Ru"}, "after": {"eV_against_the_top_on_the_structures_mesh": -0.09, "parting_C22–H23_Å": 1.76, "forming_H23–O36_Å": 1.01, "bonded": "O to 3 Ru"}}, "at_the_top": {"bonds_to_the_slab_Å": {"O36–Ru(s)": [2.11, 2.11, 2.11]}, "own_bonds_Å": {"Ru1–C2": 2.18, "Ru1–C5": 2.03, "C2–C5": 1.44, "Ru1–C6": 2.18, "C5–C6": 1.44, "Ru1–C9": 2.18, "C5–C9": 1.44, "Ru1–C16": 2.27, "C12–C16": 1.5, "Ru1–C17": 2.27, "C16–C17": 1.42, "Ru1–C19": 2.21, "C17–C19": 1.41, "Ru1–C21": 2.29, "C19–C21": 1.44, "C21–C22": 1.45, "C22–H23": 1.39, "C22–C24": 1.52, "C22–C28": 1.52, "Ru1–C32": 2.22, "C21–C32": 1.44, "Ru1–C34": 2.27, "C16–C34": 1.42, "C32–C34": 1.41, "H23–O36": 1.17}, "bader_charge_e": -0.12, "bader_charges_e": {"Ru1": 0.7, "C2": -0.15, "C5": -0.07, "C6": -0.15, "C9": -0.12, "C12": 0.04, "C16": -0.04, "C17": -0.07, "C19": -0.08, "C21": -0.07, "C22": -0.09, "C24": 0.02, "C28": 0.02, "C32": -0.09, "C34": -0.06, "O36": -0.94}, "work_function_eV": {"the_layer_alone": 6.06, "with_it": 4.7}, "wavenumbers_cm-1": "1040i 22 27 38 47 54 59 70 116 125 131 134 147 152 175 197 216 296 297 306 317 344 355 357 367 387 393 409 431 436 444 454 489 559 623 624 654 717 721 745 754 757 793 823 831 874 876 891 901 913 920 924 932 965 969 977 985 1001 1009 1012 1028 1079 1086 1092 1133 1154 1173 1202 1274 1320 1323 1331 1335 1352 1357 1370 1382 1408 1419 1429 1436 1438 1442 1445 1454 1456 1466 1472 1519 2909 2913 2918 2990 2993 2994 3019 3026 3030 3033 3037 3037 3104 3105 3118 3119 3120 3123 3126", "to_the_nearest_spectators_Å": ["H26–O(l) 2.74", "H18–O(l) 2.75", "C34–O(l) 2.95"]}}, "notes": ["Some of the clean face's values are from a cell of another width.", "The clean face's top is no saddle."], "run_times": ["a search for a fragment's layers with the learned potential PET-MAD (137 atoms): 3,325 s on 16 vCPUs (AMD EPYC).", "anneals by molecular dynamics, and relaxations with a learned potential, and not DFT (112 atoms): 113 s on one shared H100.", "relaxations with a learned potential, and not DFT (112 atoms): 1 s on one shared H100.", "rev-vdW-DF2 relaxation of a slab in our DFT code, 4 runs (112 atoms): 83 to 99 s each on 16 vCPUs (AMD EPYC).", "rev-vdW-DF2 single point on a slab in our DFT code, with a search for lower electronic states, 3 runs (112 atoms): 66 to 700 s each on 16 vCPUs (AMD EPYC).", "a search for a fragment's poses with the learned potential PET-MAD (135 atoms): 1,266 s on 16 vCPUs (AMD EPYC).", "a search for a step's saddles with the learned potential PET-MAD, 2 runs (136 to 148 atoms): 2,753 to 3,071 s each on 16 vCPUs (Intel Xeon).", "a search for a fragment's poses among spectators with the learned potential PET-MAD (147 atoms): 687 s on 16 vCPUs (AMD EPYC).", "rev-vdW-DF2 search for a saddle and its ends in our DFT code, with the learned potential PET-MAD choosing the steps (148 atoms): 3,570 s on 16 vCPUs (Intel Xeon).", "r²SCAN+rVV10 single point on a slab in our DFT code, with a search for lower electronic states, 2 runs (112 to 148 atoms): 411 to 527 s each on 16 vCPUs (AMD EPYC).", "optB88-vdW single point on a slab in our DFT code, with a search for lower electronic states, 2 runs (112 to 148 atoms): 93 to 314 s each on 16 vCPUs (AMD EPYC, Intel Xeon).", "RPBE single point on a slab in our DFT code, with a search for lower electronic states, 2 runs (112 to 148 atoms): 111 to 371 s each on 16 vCPUs (AMD EPYC, Intel Xeon).", "a run of our DFT code that needed more memory (148 atoms): 458 s on 16 vCPUs (Intel Xeon).", "rev-vdW-DF2 single point on a slab in our DFT code, with a search for lower electronic states (148 atoms): 639 s on 32 vCPUs (AMD EPYC).", "rev-vdW-DF2 force constants of an adsorbate by finite differences in our DFT code, 6 runs (148 atoms): 1,338 to 3,348 s each on 16 vCPUs (AMD EPYC, Intel Xeon)."]}